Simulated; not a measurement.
{"formula": "Ba3NdRu2O9", "space_group": "P6_3/m", "property": "altermagnetism and spin splitting", "method": {"name": "r²SCAN", "program": "our DFT code", "known_error": "Its classing of a given order agreed with a second analysis for all 137 antiferromagnets in our tests, so it is as sure as the calculated order and structure."}, "notes": ["The class leaves out the moments of the 4f electrons that are held in the core, and so holds only while those have no order of their own.", "The remaining notes are on the crystal's structure and ground state.", "Nd is calculated as trivalent, with its 4f electrons held in the core, so their moment and levels are left out. Its PAW file is pslibrary's, regenerated with an added f projector that was set by agreement with VASP.", "r²SCAN can choose the wrong magnetic order, or give one to a crystal that really has none."], "caution": "The crystal's structure or ground state is in some doubt; see the notes after the results.", "structure": {"cell": {"a": 5.962, "c": 14.855}, "sites": [["Ba", "2a", 0, 0, 0.25], ["Ba", "4f", "1/3", "2/3", 0.1068], ["Nd", "2b", 0, 0, 0], ["Ru", "4f", "1/3", "2/3", 0.664], ["O", "6h", 0.4928, 0.0224, 0.25], ["O", "12i", 0.1574, 0.3558, 0.5936]], "relaxed_in": "r²SCAN", "starting_structure": "a measured one from the Crystallography Open Database"}, "values": {"is_altermagnet_without_4f_moments": false, "largest_spin_moment_within_a_sphere_without_4f_moments_μB": 1.35, "best_other_order_less_best_altermagnet_meV_per_magnetic_atom": -90}, "ground_state": {"method": "r²SCAN", "program": "our DFT code", "energy_above_hull_meV_per_atom": 0, "magnetic_order_without_4f_moments": "antiferromagnetic"}, "notes_on_the_results": {"notes": ["In the calculated order, spins are parallel out to 2.56 Å, and opposed in 2/3 of the Ru–Ru pairs at 5.96 Å and in 2/3 at 6.49 Å. The real crystal's pattern can be another.", "It isn't an altermagnet, since a translation takes one spin's atoms to the other's, which makes the two spins' bands the same at every k-point. Of the orders that were searched, the best altermagnet lies 90 meV per Ru higher. That compares the best order of each sort on the structure and k-points of the search's rougher runs, and so leaves out what each gains by relaxing.", "The remaining notes are on the crystal's structure and ground state.", "The crystal's relaxation began in space group C2/c with 30 atoms in the primitive cell, and ended within 0.03 Å of the higher symmetry of space group P6_3/m.", "Without a U, the gap in r²SCAN of a compound with moments on an open d shell can be several times too narrow.", "The ground state leaves out spin–orbit coupling, which is strong on Ru, and can change or remove the moments, and with them the order and any gap."]}}